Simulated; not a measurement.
{"formula": "SrNiC2", "space_group": "Amm2", "property": "Seebeck coefficient against doping and temperature", "of": {"carriers": "holes"}, "method": {"name": "Boltzmann equation at a constant relaxation time, on HSE06's bands with spin–orbit coupling, as our own script fitted them to its levels and r²SCAN's", "program": "The DFT code and BoltzTraP2 26.3.1", "known_error": "In our tests on five undoped semimetals at 300 K, it had the wrong sign in two, and missed the measured coefficients by 8 to 79 μV/K, while it gave another, Fe₂VAl, a false gap of about 1 eV. In later tests with the DFT code on ScAs and WSi₂, whose bands overlap by over 1 eV, it had the right signs, and missed their small coefficients by up to 7 μV/K. In our tests on 16 doped crystals with gaps under 1 eV in r²SCAN, it missed 66 measured coefficients by 20 μV/K in the median, and nine in ten by under 70."}, "notes": ["BoltzTraP2 interpolated the bands from 394 k-points that symmetry leaves distinct, and misses further points near the edges by about 1 meV.", "The undoped values hang on the gap, and the coefficient above all on the assumption that electrons and holes have the same relaxation time. At 300 K they hold only for a perfect crystal, since a real one's defects can outnumber so few carriers.", "Each mass is that of one parabolic band with as many holes and the same conductivity or Seebeck coefficient. Those are of the holes alone, and count the undoped crystal's own among them.", "The values without an axis are for grains of all orientations side by side.", "While one sign of carrier conducts, the coefficient depends on how the relaxation time changes with energy, and not on its length. The second set of values has scattering in proportion to the density of states, which in doped crystals missed measurements by more, nearly always falling short, and sometimes had the wrong sign.", "Doping only moves the Fermi level in the static crystal's bands, which is crude at 10²¹ per cm³. Phonon drag and polarons are left out, and whether the crystal can be so doped or so heated isn't calculated.", "The remaining notes are on the crystal's structure and ground state.", "In an intermetallic compound, boride, carbide or silicide of a transition metal, the gap in r²SCAN can be too wide as well as too narrow."], "structure": {"cell": {"a": 4.01, "b": 4.573, "c": 6.119}, "sites": [["Sr", "2a", 0, 0, 0], ["Ni", "2b", 0.5, 0, 0.3805], ["C", "4e", 0.5, 0.1452, 0.6871]], "relaxed_in": "r²SCAN", "starting_structure": "a calculated one from the Alexandria database"}, "values": {"net_doping_per_cm3": [1e+18, 1e+19, 1e+20, 1e+21], "seebeck_coefficient_microvolt_per_K": {"300 K": [471, 278, 119, 47], "600 K": [325, 388, 214, 89], "900 K": [44, 232, 273, 125]}, "seebeck_coefficient_with_scattering_by_density_of_states_microvolt_per_K": {"300 K": [408, 217, 62, 17], "600 K": [382, 306, 128, 32], "900 K": [159, 248, 181, 53]}, "seebeck_coefficient_by_axis_microvolt_per_K": {"a": {"300 K": [463, 269, 112, 38], "600 K": [-105, 356, 200, 70], "900 K": [-338, -150, 232, 93]}, "b": {"300 K": [476, 282, 125, 47], "600 K": [365, 396, 220, 88], "900 K": [82, 260, 278, 124]}, "c": {"300 K": [470, 276, 118, 48], "600 K": [474, 389, 212, 93], "900 K": [316, 375, 278, 131]}}, "conductivity_over_relaxation_time_1e18_per_ohm_m_s": {"300 K": [0.039, 0.39, 3.7, 31], "600 K": [0.06, 0.36, 3.5, 30], "900 K": [0.47, 0.58, 3.2, 28]}, "conductivity_over_relaxation_time_by_axis_1e18_per_ohm_m_s": {"a": {"300 K": [0.015, 0.14, 1.3, 9.0], "600 K": [0.034, 0.13, 1.1, 8.3], "900 K": [0.41, 0.33, 1.0, 7.4]}, "b": {"300 K": [0.041, 0.41, 4.0, 37], "600 K": [0.064, 0.4, 3.9, 35], "900 K": [0.5, 0.64, 3.7, 33]}, "c": {"300 K": [0.061, 0.61, 5.7, 46], "600 K": [0.082, 0.56, 5.3, 45], "900 K": [0.5, 0.76, 5.0, 43]}}, "undoped_seebeck_coefficient_microvolt_per_K": {"300 K": 85, "600 K": 32, "900 K": 16}, "undoped_seebeck_coefficient_with_scattering_by_density_of_states_microvolt_per_K": {"300 K": 516, "600 K": 247, "900 K": 142}, "undoped_seebeck_coefficient_by_axis_microvolt_per_K": {"a": {"300 K": -608, "600 K": -417, "900 K": -353}, "b": {"300 K": 202, "600 K": 93, "900 K": 55}, "c": {"300 K": 528, "600 K": 348, "900 K": 303}}, "undoped_conductivity_over_relaxation_time_1e18_per_ohm_m_s": {"300 K": 0.00011, "600 K": 0.046, "900 K": 0.46}, "undoped_conductivity_over_relaxation_time_by_axis_1e18_per_ohm_m_s": {"a": {"300 K": 0.0001, "600 K": 0.042, "900 K": 0.42}, "b": {"300 K": 0.00011, "600 K": 0.047, "900 K": 0.49}, "c": {"300 K": 0.00013, "600 K": 0.05, "900 K": 0.48}}, "undoped_carriers_of_each_sign_per_cm3": {"300 K": 1600000000000000.0, "600 K": 7.1e+17, "900 K": 7.6e+18}, "fermi_level_below_the_valence_band_top_eV": {"300 K": [-0.08, -0.01, 0.08, 0.29], "600 K": [-0.2, -0.09, 0.05, 0.28], "900 K": [-0.22, -0.17, -0.01, 0.25]}, "conductivity_mass_in_electron_masses": {"300 K": [0.73, 0.73, 0.77, 0.92], "600 K": [0.79, 0.79, 0.81, 0.95], "900 K": [0.86, 0.86, 0.88, 1.0]}, "seebeck_mass_in_electron_masses": {"300 K": [0.84, 0.85, 0.97, 1.6], "600 K": [1.1, 1.1, 1.2, 1.6], "900 K": [1.3, 1.3, 1.3, 1.6]}, "highest_power_factor_over_relaxation_time_1e10_W_per_m_K2_s": {"300 K": 7.2, "600 K": 24, "900 K": 43}, "doping_at_that_power_factor_per_cm3": {"300 K": 5e+20, "600 K": 7e+20, "900 K": 1e+21}, "seebeck_coefficient_at_that_power_factor_microvolt_per_K": {"300 K": 65, "600 K": 102, "900 K": 127}, "with_a_coefficient_of_at_least_100_microvolt_per_K": {"highest_power_factor_over_relaxation_time_1e10_W_per_m_K2_s": {"300 K": 5.7}, "doping_at_that_power_factor_per_cm3": {"300 K": 2e+20}, "seebeck_coefficient_at_that_power_factor_microvolt_per_K": {"300 K": 100}}, "gap_of_these_bands_eV": 0.51}, "ground_state": {"method": "r²SCAN", "program": "dft", "energy_above_hull_meV_per_atom": 0, "magnetic_order": "none"}, "notes_on_the_results": {"notes": ["The bands are r²SCAN's, corrected by a fit to HSE06's own levels at 107 k-points. Near the edges the fit misses a point that is left out of it by about 5 meV, on average.", "The bands have a gap of 0.51 eV, against a gap of 0.13 eV in r²SCAN with spin–orbit coupling.", "Within 0.3 eV of their top, the valence bands have maxima at a point near k = (0.5, 0.21, 0) (2 valleys, in one spin–orbit branch) and at a point near k = (0.5, 0.23, 0) (2 valleys, in one spin–orbit branch, 0.14 eV lower). Here k is in the reciprocal axes of the conventional cell. Valleys with a barrier of under 15 meV between them count as one. Where the coupling parts the spins, a valley that is named for a point may lie beside it.", "The undoped crystal's own electrons and holes change the coefficient by 10 μV/K or more up to 10¹⁸ per cm³ at 600 K and up to 10¹⁹ at 900 K, and the second set's often at heavier doping and lower temperature too. Those values hang on the gap, and on giving electrons and holes the same relaxation time.", "The highest power factor is sought among the dopings of 10¹⁷ to 10²¹ per cm³ that give the coefficient the carriers' own sign, and leave the Fermi level within 0.5 eV of the gap. At 300 K its coefficient is under 100 μV/K in size, so the carriers' own conduction of heat would leave a poor thermoelectric."]}, "run_times": {"this_property": ["r²SCAN+SOC single point with band energies, 2 runs (4 atoms, 384 k-points): 11 s (bands at 123 k-points) and 11 s (bands at 231 k-points) on 16 vCPUs (AMD EPYC).", "r²SCAN+SOC single point with band energies, 4 runs (4 atoms, 384 k-points): from 15 s (bands at 20 k-points) to 24 s (bands at 39 k-points) on 4 vCPUs, summing to 77 s.", "Gaussian-process model of a hybrid's correction to the bands, 4 runs: 2 s each on 4 vCPUs (AMD EPYC), summing to 8 s.", "HSE06+SOC single point with band energies, 3 runs (4 atoms, 180 k-points, light settings): from 31 s (bands at 20 k-points) to 38 s (bands at 28 k-points) on 16 vCPUs (AMD EPYC), summing to 1.7 min.", "BoltzTraP2, band interpolation and Boltzmann transport (4 atoms, 6 bands, 394 irreducible k-points): 10 s on 4 vCPUs (AMD EPYC).", "BoltzTraP2, band interpolation and search for valleys (4 atoms, 6 bands, 394 irreducible k-points): 7 s on 4 vCPUs (AMD EPYC).", "Together these used 40 vCPU-minutes."]}}